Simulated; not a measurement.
{"formula": "CuAlS2", "space_group": "I-42d", "property": "point defect", "of": {"defect": "Si on Al's site"}, "method": {"name": "HSE06 supercell at one k-point, with the atoms held where r²SCAN left them after a search in PBEsol, and corrected for its size", "program": "VASP 6.6.1, with our DFT code for the band gap and the permittivities, and pydefect 0.10.1 for the correction", "known_error": "Twenty donors' levels were 0.13 eV from measured ones on average, but the eight deeper than 0.1 eV were 0.3 off and the worst 1.2."}, "notes": ["Charges from +1 to −3 were calculated, in a supercell of 48 atoms whose images lie 9.9 Å apart. There, at one mean-value k-point, away from Γ, VASP relaxed 18 defect structures with PBEsol, and then, with r²SCAN, the best at each charge that the defect held. A relaxation stops, often at its first step in the second functional, once it is predicted to gain under 4 meV more in the first or 8 meV in the second, and that gain is counted. One that runs out of steps may have up to 50 meV left. The size correction (after Kumagai and Oba) uses a static permittivity of 7.8 to 8.1 by axis.", "Only the nearest neighbours are listed, so longer bonds may be left out.", "The remaining notes are on the crystal's structure and ground state.", "r²SCAN puts Cu's and Ag's filled d levels too high, so such a compound's gap is typically 0.6 to 1.1 eV too narrow, and can close."], "caution": "Some of these results are doubtful; see the notes after them.", "values": {"host_band_gap_eV": 3.16, "stable_charges": [1, -1], "transition_levels": [{"charges": "+1/-1", "above_valence_band_eV": 2.36, "below_conduction_band_eV": 0.79}]}, "structure": {"cell": {"a": 5.294, "c": 10.478}, "sites": [["Cu", "4a", 0, 0, 0], ["Al", "4b", 0, 0, 0.5], ["S", "8d", 0.2568, 0.25, 0.125]], "relaxed_in": "r²SCAN", "starting_structure": "a measured one from the Crystallography Open Database"}, "ground_state": {"method": "r²SCAN", "program": "our DFT code", "energy_above_hull_meV_per_atom": 0, "magnetic_order": "none"}, "notes_on_the_results": {"notes": ["VASP then ran HSE06 on five of the defect's structures and on the perfect cell, with the atoms held. Those are the states that were stable in r²SCAN or might become so, and the hybrid hasn't tested any other charge. The valence-band top is the perfect cell's highest level, moved by r²SCAN's step from its k-point to the true top, and the gap of 3.2 eV is HSE06's by our DFT code.", "As the Fermi level rises through the gap, the defect's charge goes from +1 to −1. (+1/−1) lies 2.36 eV above the valence-band top and 0.79 eV below the conduction-band bottom. It takes more than one electron at once (negative U), and there the charge 0 lies 0.18 eV higher.", "Counting from the valence-band top, the study from r²SCAN's energies, in the same gap, has (+1/0) at 2.15 eV; (0/−1) unsettled at 2.52 eV. That study's energy at a charge of 0 isn't plain r²SCAN's, whose self-interaction tends to spread a carrier. The trapped electron's energy is taken from its orbital, as calculated in the same structure without that carrier. Not all of that study's levels are settled.", "At a charge of +1, it has 4 S at 2.17 Å, where Al had 4 S at 2.26 Å. At a charge of −1, it has 3 S at 2.26 to 2.30 Å, 1 Al at 2.61 Å and 2 Cu at 2.69 to 2.75 Å, where Al had 4 S at 2.26 Å, and lies 1.4 Å off the site.", "With self-interaction taken out, the study in r²SCAN traps an electron 1.00 eV from the conduction-band bottom, at a charge of 0. Methods can differ by half an eV or more on such a carrier, even on one structure.", "HSE06 often makes so wide a gap too narrow, by a few tenths of an eV or, in the widest, by over 2 eV, so levels may lie further from one edge or both than is given, and one just inside the true gap may be missed."]}, "run_times": {"this_property": ["Our DFT code, r²SCAN single point (8 atoms, 75 k-points): 2 s on 4 vCPUs (AMD EPYC).", "Our DFT code, HSE06 single point with band energies (8 atoms, 75 k-points, bands at 2 k-points): 17 s on 16 vCPUs (AMD EPYC).", "Our DFT code, r²SCAN single point with band energies (8 atoms, 147 k-points, bands at 4 k-points): 3 s on 4 vCPUs (AMD EPYC).", "Our DFT code, r²SCAN DFPT Γ-point phonons, permittivity and Born charges with their ground state (8 atoms, 5×5×5 k-mesh, 6×6×6 k-mesh for the field's response in a reduced basis): 66 s on 16 vCPUs (AMD EPYC).", "pydefect, finite-size charge corrections, 29 runs: 2 to 3 s each on 4 vCPUs (Intel Xeon), summing to 59 s.", "Its runs, timed or not, include those on the perfect crystal, and the semilocal search for the defect's structures."]}}